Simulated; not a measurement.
{"formula": "NaFePO4", "space_group": "Pnma", "property": "magnetic ground state among collinear orders", "method": {"name": "r²SCAN+U (U = 2.5 eV on Fe)", "program": "dft", "known_error": "On oxides and halides with a U in our tests, it told rightly whether a magnet has a net moment or is an antiferromagnet in 158 of 184, missed measured ordered moments by 0.3 μB on average, and gave an order to 10 of 11 that really have none. Its competing phases and elements may have used one too. Put on one zero, their energies agreed within 0.13 meV per atom in nine of ten, but about one magnetic run in fifty ended in another state."}, "notes": ["The moments are spins alone, and a site's is that within a sphere whose radius is about 0.4 of its atom's shortest bond.", "A label such as O1 counts that element's sites, in the structure's order.", "In our tests on oxides, the gap in r²SCAN with a U missed measured ones by 0.5 eV on average, and was about as often too wide as too narrow."], "caution": "Some of these results are doubtful; see the notes after them.", "values": {"magnetic_order": "antiferromagnetic", "kind_of_order_is_decided_in_this_method": true, "net_moment_μB_per_formula_unit": 0.0, "site_moments_μB": {"Fe": [3.41, -3.41], "O1": [0.04, -0.04], "O2": [0.03, -0.03]}, "list_of_orders": [{"order": "spins opposed in none of the Fe–Fe pairs at 3.43 Å, all at 5.03 Å and half at 5.16 Å", "energy_meV_per_magnetic_atom": -2.8}, {"order": "the ground state's order (spins opposed in none of the Fe–Fe pairs at 3.43 Å, none at 5.03 Å and all at 5.16 Å)", "energy_meV_per_magnetic_atom": -2.5}, {"order": "spins opposed in all of the Fe–Fe pairs at 3.43 Å, none at 5.03 Å and none at 5.16 Å", "energy_meV_per_magnetic_atom": -2.5}, {"order": "spins opposed in half of the Fe–Fe pairs at 3.43 Å, all at 5.03 Å and half at 5.16 Å", "energy_meV_per_magnetic_atom": -2.1}, {"order": "parallel spins", "energy_meV_per_magnetic_atom": 0}]}, "structure": {"cell": {"a": 9.005, "b": 6.854, "c": 5.034}, "sites": [["Na", "4c", 0.1499, 0.25, 0.4707], ["Fe", "4a", 0, 0, 0], ["P", "4c", 0.3245, 0.25, 0.9664], ["O", "4c", 0.1519, 0.25, 0.9557], ["O", "4c", 0.3838, 0.25, 0.2543], ["O", "8d", 0.1204, 0.5673, 0.3203]], "relaxed_in": "r²SCAN+U (U = 2.5 eV on Fe)", "starting_structure": "a measured one from the Crystallography Open Database"}, "ground_state": {"method": "r²SCAN+U", "program": "dft", "energy_above_hull_meV_per_atom": 0}, "notes_on_the_results": {"notes": ["By their coarse meshes of k-points, the list's energies can be several meV off.", "The lowest calculated mixture of competing phases rests on the fitted energy of Fe, with which that metal's compounds are usually off by 0.1 eV for each of its atoms, and seldom by over 0.3. Alloys and other metal-rich compounds of Fe are left out in r²SCAN+U, and one of them might lower the mixture.", "Spins are parallel out to 5.03 Å, and opposed in all of the Fe–Fe pairs at 5.16 Å and in none at 6.09 Å. The spins form alternating (100) layers, 4.5 Å apart.", "No state is clearly lower than this one, of those found from 16 collinear starts. The list's distances and energies, per Fe, are from rougher runs with fewer k-points, on the structure relaxed from parallel spins. With the full k-points, and relaxed only where that promised a gain, this state lies 2.5 meV per Fe below parallel spins. Relaxing this order promised next to no gain, so its structure is the one to which the parallel start relaxed. The list leaves out further states, from −1.3 up.", "The electrons with a U may settle in several states, and this is the lowest that a search found in this cell."]}}